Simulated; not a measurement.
{"molecule": "AsO2F", "what": "The cross section and rate for the ionisation of fluorodioxoarsenic by electrons, with its polarisability, in the gas", "formula": "AsFO2", "about": "Each species is calculated as one molecule in vacuum, in its lowest form found. Molecules are chosen to fill series, and some have never been made.", "series": ["The ions of MO2F, in the gas", "The ions of AsO2X, in the gas", "The ions of AsOₙF, in the gas"], "method": {"structure": "The lowest form found of the neutral, a singlet, from starts that the learned potential OrbMol-v2 proposed. It was relaxed in ωB97X-D3(BJ), in PySCF.", "cross_section": "The binary-encounter-Bethe (BEB) model of Kim and Rudd (Phys. Rev. A 50, 3954), a formula with no fitted constant, on the binding and kinetic energies of Hartree–Fock orbitals from PySCF 2.15.1. Those are in def2-TZVP. The level with the largest share (82%) of the orbital that ωB97X-D3(BJ)'s ion lacks is moved to ωB97M-V's vertical ionisation energy, as is any that lies above that, and the others keep Hartree–Fock's energies, which are often too deep. The rates depend strongly on those levels, so they're rougher than the peak. It's the total over all the ions that a collision gives, but leaves out excitation followed by autoionisation. Orbitals of like energies are listed together. Atoms beyond Ne have that basis uncontracted, and SBKJC core potentials, after Huo and Kim (Chem. Phys. Lett. 319, 576). Ionisation from those cores is left out.", "on_G₀W₀'s_levels": "The same sum, on ωB97X-D3(BJ)'s orbitals in that basis, with their binding energies from PySCF's G₀W₀ (density-fitted, by analytic continuation), and with no level moved. Each estimates a band of the photoelectron spectrum, without spin–orbit coupling, though beyond about 20 eV a real band often breaks up into satellites. Levels that DFT puts deeper than 40 eV only keep DFT's energies, and are marked so. A level's make-up is Löwdin's, in the free atoms' orbitals.", "dipole_and_polarisability": "ωB97M-V without its VV10 term, in PySCF, with all electrons in x2c-TZVPPall and diffuse functions. The polarisability is the electronic part alone, from the dipole in small static fields."}, "checks_against_measurements": ["On 13 measured peak cross sections of main-group molecules (etchants, CO2 and halides of Si, Ga, Ge and Sn), BEB on Hartree–Fock's levels is off by a mean of 1.54 Å² (20.6%), and it misses the limits that were set beforehand (20% in values, 50% in their differences, and 85% of those with the right sign). Its mean signed error is -9.8%, and its largest is 3.71 Å². Its differences between related molecules are 38% off, and 10 of the 11 that are clearly not zero have the right sign. On those 13, BEB on G₀W₀'s levels is off by 22.7%, and misses the limits too. On 7 more (alcohols, oxides of nitrogen and C2H2), which are too few to judge, the two are off by 12.5% and 20.6%, or 16.1% and 19.5% with a rough value for SiMe4.", "The rates, and the cross sections away from the peak, aren't checked.", "On 240 measured photoelectron bands up to 20 eV, of 50 small closed-shell molecules with no metal (matched in order), G₀W₀ is off by a mean of 0.24 eV (1.6%) and at most 1.0 eV, which passes the limit of 3% that was set beforehand. On 58 measured first bands of closed shells, many with heavy atoms, G₀W₀ is off by a mean of 0.15 eV (1.3%) and at most 0.5 eV, which passes the limit of 3% that was set beforehand. Radicals' aren't checked.", "On 16 measured polarisabilities (of hydrides, halides, three metallocenes and OsO4), ωB97M-V is off by a mean of 0.31 Å³ (3.6%), which passes the limit of 6% that was set beforehand, as do its trends. It had no case like this one, so this counts as unchecked."], "vertical_ionisation_energy_eV": {"ωB97M-V": 12.77, "PBE0-D3(BJ)": 12.55, "r²SCAN-D4": 12.33, "B2GP-PLYP-D3(BJ)": 12.9, "CCSD(T)": 12.83}, "Hartree–Fock_orbitals_[binding_eV,kinetic_eV,electrons]": [[14.1, 57.7, 2], [14.5, 62.5, 2, "moved to the ionisation energy"], [15.3, 61.4, 2], [15.9, 49.8, 2], [16.2, 60.9, 2], [18.9, 59.0, 2], [19.9, 79.1, 4], [23.2, 62.5, 2], [36.3, 74.3, 2], [37.4, 66.2, 2], [45.0, 101.2, 2], [561.1, 794.7, 4], [717.5, 1013.4, 2]], "BEB_cross_section_Å²": {"15 eV": 0.143, "20 eV": 1.0, "30 eV": 2.92, "50 eV": 4.93, "70 eV": 5.73, "100 eV": 6.02, "200 eV": 5.32, "500 eV": 3.4, "1000 eV": 2.14}, "its_peak": {"eV": 102, "Å²": 6.02}, "BEB_rate_coefficient_for_Maxwellian_electrons_m³_per_s": {"kT = 2 eV": {"value": 2.6e-17, "with_the_methods'_highest_and_lowest_ionisation_energies": [2.5e-17, 3e-17]}, "kT = 3 eV": {"value": 3.7e-16, "with_the_methods'_highest_and_lowest_ionisation_energies": [3.6e-16, 4e-16]}, "kT = 5 eV": {"value": 3.7e-15, "with_the_methods'_highest_and_lowest_ionisation_energies": [3.7e-15, 3.9e-15]}, "kT = 10 eV": {"value": 2.8e-14, "with_the_methods'_highest_and_lowest_ionisation_energies": [2.7e-14, 2.8e-14]}}, "on_G₀W₀'s_levels": {"G₀W₀_levels_[binding_eV,kinetic_eV,electrons,make-up]": [[12.9, 62.4, 4, "98% O 2p"], [13.6, 62.3, 2, "81% O 2p"], [14.6, 55.0, 2, "62% O 2p, 20% As 4p"], [15.0, 67.5, 2, "72% O 2p"], [17.2, 63.2, 2, "42% O 2p, 30% F 2p"], [17.4, 74.1, 4, "79% F 2p"], [20.8, 63.4, 2, "42% F 2p"], [30.8, 75.2, 2, "74% O 2s, 22% As 4p"], [31.9, 65.4, 2, "67% O 2s, 20% As 4s"], [38.6, 99.9, 2, "85% F 2s"], [524.5, 793.9, 4, "100% O 1s", "DFT's"], [675.5, 1012.9, 2, "100% F 1s", "DFT's"]], "BEB_cross_section_Å²": {"15 eV": 0.278, "20 eV": 1.48, "30 eV": 3.64, "50 eV": 5.87, "70 eV": 6.69, "100 eV": 6.94, "200 eV": 6.06, "500 eV": 3.84, "1000 eV": 2.4}, "its_peak": {"eV": 98, "Å²": 6.94}, "BEB_rate_coefficient_for_Maxwellian_electrons_m³_per_s": {"kT = 2 eV": 4.2e-17, "kT = 3 eV": 5.5e-16, "kT = 5 eV": 5.1e-15, "kT = 10 eV": 3.5e-14}, "agreement": "Its first level, at 12.84 eV, is 1% above ωB97M-V's vertical ionisation energy. Its peak is 15% above that on Hartree–Fock's levels, and its rate at kT = 3 eV is 50% above theirs."}, "in_ωB97M-V": {"dipole_moment_D": 0.61, "mean_polarisability_Å³": 5.04}, "atoms_in_ωB97X-D3(BJ)_Å": "As 0.000 0.000 0.000; O -0.846 -0.670 -1.171; O -0.085 0.179 1.579; F 1.401 0.739 -0.616", "run_times": ["ωB97X-D3(BJ) relaxations of a neutral species, with its vibrations, and its single points in four functionals and with spin–orbit coupling, and its ions at that structure, its Hartree–Fock orbitals and its dipole in small fields, in PySCF (4 atoms): 253 s on 4 vCPUs (AMD EPYC).", "ωB97X-D3(BJ) single points of a neutral and its cation, with the neutral's Hartree–Fock orbitals and G0W0 levels, in PySCF (4 atoms): 32 s on 4 vCPUs (AMD EPYC)."]}